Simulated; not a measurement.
{"formula": "MgFe2O4", "space_group": "Imma", "property": "surface energy and band edges", "of": {"face": "(0 0 1)", "terminations": ["Fe2O4, with Fe at 1.09 Å beneath it as cut", "Fe, with 2 O at 0.90 Å beneath it as cut"]}, "method": {"name": "r²SCAN+U (U = 2.5 eV on Fe) on a slab, with HSE06 for the band edges that are marked so", "program": "dft"}, "notes": ["The cut breaks 11.4 Fe–O (1.91 to 1.99 Å) and 5.7 Mg–O (2.08 Å) bonds per nm², for the two new faces together.", "The slab's two sides differ, so its energy and stress are their means, and any pair of numbers is in the order of the terminations.", "With a U, the d or f electrons at a face may have several states, and no other was sought.", "The slab is bare and stoichiometric. A learned potential (PET-OMat) chose its cut and starting positions, from which r²SCAN+U relaxed it, with its middle held.", "The remaining notes are on the crystal's structure and ground state.", "In our tests on oxides, the gap in r²SCAN with a U missed measured ones by 0.5 eV on average, and was about as often too wide as too narrow.", "r²SCAN+U can choose the wrong magnetic order, or give one to a crystal that really has none."], "caution": "Some of these results are doubtful; see the notes after them.", "structure": {"cell": {"a": 5.928, "b": 5.93, "c": 8.367}, "sites": [["Mg", "4a", 0, 0, 0], ["Fe", "4c", 0.25, 0.25, 0.25], ["Fe", "4e", 0, 0.25, 0.6194], ["O", "8h", 0, 0.0133, 0.2483], ["O", "8i", 0.2406, 0.25, 0.0117]], "relaxed_in": "r²SCAN+U (U = 2.5 eV on Fe)", "starting_structure": "a calculated one from the Materials Project", "slab": {"atoms": 70, "thickness_A": 20.9, "surface_cell": {"a": 5.93, "b": 5.93, "gamma": 90.0}}}, "values": {"mean_surface_energy_J_per_m2": null, "ionisation_energy_eV": null, "electron_affinity_eV": null}, "ground_state": {"method": "r²SCAN+U", "program": "dft", "energy_above_hull_meV_per_atom": 0, "magnetic_order": "ferrimagnetic"}, "notes_on_the_results": {"notes": ["The slab, or the cell that it's set against, may not have kept the crystal's state of spins and orbitals, since the slab has under a quarter of that cell's gap. So its figures are unreliable, and none is given as a value."], "on_the_method": {"known_error": "None applies, since it gives no value."}}, "run_times": {"this_property": ["The learned potential PET-OMat, first guess at the structure, which DFT may not use (14 atoms): 9 s on 4 vCPUs (AMD EPYC).", "The learned potential PET-OMat, screening and relaxations of candidate slabs, 3 runs (at most 96 atoms): from 2.2 min (1 face) to 5.3 min (12 faces) on 16 vCPUs, summing to 12 min.", "r²SCAN+U single point, 26 runs (spin-polarised): from 19 s (28 atoms, 40 k-points) to 51 min (70 atoms, 100 k-points, cell with vacuum) on 16 vCPUs (Intel Xeon), summing to 2.3 h.", "r²SCAN+U single point, 4 runs (14 atoms, spin-polarised): from 23 s (80 k-points) to 54 s (225 k-points) on 4 vCPUs (Intel Xeon), summing to 2.3 min.", "r²SCAN+U relaxation in a fixed cell, 11 runs (spin-polarised, cell with vacuum): from 36 s (42 atoms, 9 k-points, 5 steps) to 14 min (140 atoms, 9 k-points, 6 steps) on 16 vCPUs (Intel Xeon), summing to 44 min.", "r²SCAN+U single point with band energies, 5 runs (spin-polarised, cell with vacuum): from 6.5 min (70 atoms, 16 k-points, bands at 28 k-points) to 19 min (140 atoms, 16 k-points, bands at 16 k-points) on 16 vCPUs (Intel Xeon), summing to 54 min.", "r²SCAN+U single point with band energies (14 atoms, 48 k-points, bands at 1 k-point, spin-polarised): 14 s on 4 vCPUs (Intel Xeon).", "HSE06 single point, 6 runs (spin-polarised): from 19 s (14 atoms, 48 k-points) to 16 min (84 atoms, 6 k-points, cell with vacuum) on 16 vCPUs (Intel Xeon), summing to 46 min.", "Together these used 79 vCPU-hours.", "These runs were for 6 cuts of its faces together."]}}